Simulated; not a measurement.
{"formula": "CuAu2Zn4", "space_group": "R-3m", "property": "Bader charges", "method": {"name": "r²SCAN, with Bader's analysis of the density", "program": "our DFT code", "known_error": "In our tests on over 100 crystals, our DFT code's and VASP's mean charges of an element differed by 0.01 e in the median, and by about 0.3 e at most, in perchlorates, where our DFT code's match a calculation with all the electrons."}, "notes": ["A Bader charge is not an oxidation state: in a salt it's usually smaller, and in an alloy it also counts how the atoms share the space.", "Our own script averages the atoms' charges, and gives any maximum of the density on a bond between two like atoms of a non-metal or metalloid to those atoms.", "Electrons between the atoms, as in an electride, count as an atom's unless the density has a maximum there.", "The values leave out spin–orbit coupling."], "structure": {"cell": {"a": 4.304, "c": 20.622}, "sites": [["Cu", "3a", 0, 0, 0], ["Au", "6c", 0, 0, 0.2518], ["Zn", "6c", 0, 0, 0.1269], ["Zn", "6c", 0, 0, 0.3802]], "relaxed_in": "r²SCAN", "starting_structure": "a calculated one from the Alexandria database"}, "values": {"mean_charges_e": {"Cu": 0.06, "Au": -0.97, "Zn": 0.47}, "mean_basin_volumes_Å3": {"Cu": 12.7, "Au": 22.3, "Zn": 13.3}}, "ground_state": {"method": "r²SCAN", "program": "our DFT code", "energy_above_hull_meV_per_atom": 11, "magnetic_order": "none"}, "run_times": {"this_property": ["Our DFT code, r²SCAN single point with Bader charges (7 atoms, 864 k-points): 18 s on 4 vCPUs (AMD EPYC)."]}}